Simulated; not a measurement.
{"formula": "S2ICl", "space_group": "P-1", "property": "refractive index and optical absorption", "method": {"name": "r²SCAN+rVV10 by independent particles, moved to HSE06's gap, without excitons, local fields, phonons or spin–orbit coupling", "program": "dft", "known_error": "In our tests on 54 crystals with direct gaps over 1.2 eV, it missed the refractive index measured below the gap by 3% on average, while Abbe numbers were about a quarter too high, and absorption near the edge was often only half the measured."}, "notes": ["Local fields would lower the index and the absorption most for light polarised perpendicular to its chains. If p, d or f levels of I form a band edge, spin–orbit coupling mixes them, which can brighten a weak or forbidden transition, though not one that parity forbids, and can shrink the spread between polarisations.", "The onsets share the error of HSE06's gap. In our tests on 150 semiconductors to which it gave 1 to 4 eV, HSE06 missed the measured gap by 0.3 eV on average, and was up to about 1 eV too narrow in ionic ones.", "Coordinates of k are in the reciprocal axes of the conventional cell.", "The remaining notes are on the crystal's structure and ground state.", "The gap of a halide in r²SCAN+rVV10 is typically 25 to 35% too narrow, by our tests."], "caution": "The crystal's structure or ground state is in some doubt; see the notes after the results.", "values": {"refractive_index_at_long_wavelengths": 2.39, "electronic_permittivity": 5.7, "refractive_index_at_589_nm": 2.74, "refractive_index_at_589_nm_by_polarisation": {"at 43° from a": 2.47, "at 17° from c": 2.68, "at 42° from b": 3.03}, "birefringence_at_long_wavelengths": 0.382, "birefringence_at_589_nm": 0.561, "abbe_number": null, "onset_of_direct_absorption_at_1_per_μm_eV": 2.23, "onset_above_band_gap_eV": 0.2, "onset_of_direct_absorption_at_10_per_μm_eV": 2.9, "direct_absorption_at_589_nm_per_μm": 0, "efficiency_of_an_ideal_solar_cell_0.5_μm_thick_by_direct_absorption_percent": 16.2}, "structure": {"cell": {"a": 3.959, "b": 7.093, "c": 9.569, "alpha": 106.34, "beta": 103.57, "gamma": 93.44}, "sites": [["S", "2i", 0.222, 0.3057, 0.4865], ["S", "2i", 0.1605, 0.4546, 0.3494], ["I", "1a", 0, 0, 0], ["I", "1e", 0.5, 0.5, 0], ["Cl", "2i", 0.1396, 0.1744, 0.8146]], "relaxed_in": "r²SCAN+rVV10", "starting_structure": "a calculated one from the Alexandria database"}, "ground_state": {"method": "r²SCAN+rVV10", "program": "dft", "energy_above_hull_meV_per_atom": 78, "magnetic_order": "none"}, "notes_on_the_results": {"notes": ["Every transition is moved up by 0.68 eV, which makes the least direct gap 2.19 eV, as in HSE06. The band gap in HSE06 is 2.04 eV, and without phonons nothing is absorbed between the two.", "The transition across r²SCAN+rVV10's least direct gap, at a point near k = (−0.01, 0.08, 0.23), is weak: its Kane energy 2|p|²/m is 0.02 eV, as a mean over polarisations. The first transition at that point whose mean Kane energy is 1 eV or more lies 0.85 eV higher.", "Some polarisation reaches 1 per μm at 2.21 eV, and at 2.39 eV all of them do, a spread of 0.18 eV. The first polarisation lies at 51° from b and the last at 31° from a, 79° apart.", "Up to 9 eV, the mean ε₂, smoothed by 0.1 eV, has peaks of 7.8 at 3.4 eV, 7.5 at 4.5 eV, 6.3 at 5.3 eV and 7.9 at 5.9 eV.", "The mean index rises by 0.2256 from 656 to 486 nm, for an Abbe number of 7.7, which doesn't count, since the crystal absorbs at or near those wavelengths.", "Sunlight (AM1.5G) offers 13.8 mA/cm² above the band gap of 2.04 eV, of which a film 500 nm thick on a mirror, with no reflection at its front, absorbs 10.2 by direct transitions. With only the radiative loss of a perfect absorber with that gap, a film's efficiency would be 16.2%.", "The remaining notes are on the crystal's structure and ground state.", "Started from a learned potential's guess instead, DFT relaxes the crystal into another form, with space group P-1 and 30.55 Å³ per atom, which is 10 meV per atom lower, and which the energy above the hull doesn't count."]}, "run_times": {"this_property": ["HSE06 single point with band energies (8 atoms, 72 k-points, bands at 6 k-points): 31 s on 16 vCPUs (Intel Xeon).", "r²SCAN+rVV10 single point with independent-particle optics (8 atoms, 84 k-points, 80 bands, k·p interpolation between the k-points): 64 s on 4 vCPUs (Intel Xeon).", "r²SCAN+rVV10 single point with independent-particle optics (8 atoms, 84 k-points, 1 k-point for the optics, 16 empty bands): 41 s on 4 vCPUs (Intel Xeon).", "Together these used 15 vCPU-minutes."]}}